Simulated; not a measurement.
{"formula": "Zn2As2O7", "space_group": "C2/m", "property": "spin–orbit splittings at the band edges", "method": {"name": "r²SCAN with spin–orbit coupling", "program": "dft", "known_error": "In our tests on 11 semiconductors with no atom heavier than tellurium, r²SCAN's split-off energies were typically 5% under the measured ones (in Carrier and Wei, arXiv:cond-mat/0403409), while its gaps are usually too narrow, and its spin splittings have had only one test against measurement (Sakano et al., arXiv:1205.3005)."}, "notes": ["The bands, and so the gap, were made self-consistent with spin–orbit coupling, with no atom moved.", "The crystal has an inversion, which with time reversal keeps every level twofold, so no band's spins are split.", "Coordinates of k are in the reciprocal axes of the conventional cell.", "The remaining notes are on the crystal's structure and ground state.", "The gap in r²SCAN is typically 20 to 30% too narrow, by our tests."], "values": {"r²SCAN_gap_without_the_coupling_eV": 2.81, "r²SCAN_gap_with_the_coupling_eV": 2.81, "valence_top_at": "zone-boundary point k = (0, 0, 0.5)", "conduction_bottom_at": "Γ", "valence_spin_splitting_meV": 0, "valence_spin_splitting_coefficient_α_eV_Å": 0, "conduction_spin_splitting_meV": 0, "conduction_spin_splitting_coefficient_α_eV_Å": 0}, "structure": {"cell": {"a": 6.678, "b": 8.447, "c": 4.794, "beta": 104.77}, "sites": [["Zn", "4g", 0, 0.3079, 0], ["As", "4i", 0.2299, 0, 0.4036], ["O", "2c", 0, 0, 0.5], ["O", "4i", 0.4043, 0, 0.7265], ["O", "8j", 0.2309, 0.1656, 0.2121]], "relaxed_in": "r²SCAN", "starting_structure": "a calculated one from the Materials Project"}, "ground_state": {"method": "r²SCAN", "program": "dft", "energy_above_hull_meV_per_atom": 10, "magnetic_order": "none"}, "notes_on_the_results": {"notes": ["Without the coupling, neither edge is a threefold level that lies clear of the other bands, so no split-off energy is given.", "The remaining notes are on the crystal's structure and ground state.", "Another structure of this formula, a measured one (COD 2104874) in space group C2/c, lies 10 meV per atom below the crystal."]}, "run_times": {"this_property": ["r²SCAN+SOC single point with band energies (11 atoms, 80 k-points, with a search for the band edges over many further k-points): 10 s on 16 vCPUs (AMD EPYC)."]}}